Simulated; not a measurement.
{"formula": "BaMoO4", "space_group": "I4_1/a", "property": "relaxed structure and ground state", "method": {"name": "MS2", "program": "VASP 6.6.1", "in_general": "The crystal is relaxed with density functional theory in VASP, a plane-wave PAW code, using MS2, a meta-GGA functional, with spin. DFT starts from a learned potential's guess (PET-MAD or PET-OMat) where that lies near the starting structure, and from the starting structure too where the guess goes far. A few collinear magnetic orders are tried wherever a moment survives, and the relaxation keeps the starting symmetry unless such an order lowers it. All this is at 0 K, for perfectly ordered crystals, without zero-point energy, spin–orbit coupling, a Hubbard U or long-range dispersion forces. VASP gives the energies, forces and stresses, and our own optimiser moves the atoms and the cell, with the stress corrected for the finite cutoff. In our tests, runs on one structure settled in states up to 0.17 eV per atom apart, and volumes were up to 8% too small."}, "structure": {"origin_choice": 2, "cell": {"a": 5.609, "c": 12.753}, "sites": [["Ba", "4a", 0, 0.25, 0.125], ["Mo", "4b", 0, 0.25, 0.625], ["O", "16f", 0.1211, 0.0174, 0.7026]], "relaxed_in": "MS2", "starting_structure": "a measured one from the Crystallography Open Database", "before_relaxation": {"space_group": "I4_1/a", "origin_choice": 2, "cell": {"a": 5.585, "c": 12.829}, "sites": [["Ba", "4a", 0, 0.25, 0.125], ["Mo", "4b", 0, 0.25, 0.625], ["O", "16f", 0.1146, 0.0217, 0.7]]}}, "values": {"volume_Å3_per_atom": 16.72, "density_g_per_cm3": 4.92, "formation_energy_eV_per_atom": -2.599, "band_gap_eV": 4.37, "least_direct_gap_eV": 4.37, "magnetic_order": "none"}, "measured": ["Measured at 298 K: a = 5.585 Å and c = 12.829 Å (Nogueira et al., Journal of Applied Crystallography, 2013; COD 2300459). The relaxed volume is 0.3% larger. In the measured cell, the relaxed fractional coordinates put every atom within 0.06 Å of its measured place."], "notes_on_the_results": {"notes": ["Relaxed BaMoO₄: space group I4_1/a, 12 atoms in the primitive cell, 16.72 Å³ per atom, 4.92 g/cm³", "Neighbours: Ba has 8 O (4 at 2.75 and 4 at 2.78 Å) [BaO₈ triangular dodecahedron]. Mo has 4 O at 1.77 Å [MoO₄ tetrahedron]. O has 1 Mo at 1.77 Å and 2 Ba at 2.75 and 2.78 Å. The shortest Ba–Mo distance is 3.97 Å.", "Formation energy: −2.599 eV per atom, from bcc Ba (space group Im-3m), bcc Mo (space group Im-3m) and O₂ molecules.", "Magnetism: no moments survive from a start with parallel spins.", "Band gap (MS2): 4.37 eV, direct, at Γ."]}, "run_times": {"this_calculation": ["VASP, MS2 single point, 2 runs (12 atoms): 3.0 min (32 k-points, spin-polarised, light settings) and 4.7 min (128 k-points) on 4 vCPUs (AMD EPYC).", "The learned potential PET-OMat, finite-difference Hessian to precondition DFT's relaxation (12 atoms): 8 s on 4 vCPUs (AMD EPYC).", "VASP, MS2 relaxation (12 atoms, 32 k-points, 3 steps): 5.5 min on 4 vCPUs (AMD EPYC).", "VASP, MS2 single point with band energies (12 atoms, 4×4×4 k-mesh, bands at 47 k-points): 9.3 min on 4 vCPUs (AMD EPYC).", "Together these used 90 vCPU-minutes."]}}